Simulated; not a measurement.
{"formula": "Sr3Hf2O7", "space_group": "Ccce", "property": "large polarons", "method": {"name": "r²SCAN, by Fröhlich's model and Feynman's solution of it, from the band masses, the Born charges and the vibrations at Γ", "program": "dft", "known_error": "In our tests on six simple semiconductors and halides, the electrons' coupling lay within 20% of the value that follows from measurements in five (listed by Devreese, arXiv:cond-mat/0004497) and was half of it in CuCl (whose measured phonon we took from memory), and holes, edges of d or f bands and compounds of Pb, Bi or Po weren't tested."}, "notes": ["The values leave out spin–orbit coupling.", "The remaining notes are on the crystal's structure and ground state.", "The gap in r²SCAN is typically 20 to 30% too narrow, by our tests."], "caution": "Some of these results are doubtful; see the notes after them.", "values": {"electron_frohlich_coupling": null, "electron_polaron_binding_meV": null, "electron_polaron_mass_m_e": null, "hole_frohlich_coupling": null, "hole_polaron_binding_meV": null, "hole_polaron_mass_m_e": null, "mean_longitudinal_polar_phonon_meV": null}, "structure": {"origin_choice": 2, "cell": {"a": 5.729, "b": 21.286, "c": 5.728}, "sites": [["Sr", "4a", 0, 0.25, 0.25], ["Sr", "8f", 0, 0.0615, 0.25], ["Hf", "8f", 0, 0.6516, 0.25], ["O", "4b", 0, 0.25, 0.75], ["O", "8f", 0, 0.5537, 0.25], ["O", "16i", 0.1992, 0.1532, 0.0507]], "relaxed_in": "r²SCAN", "starting_structure": "a calculated one from the Materials Project"}, "ground_state": {"method": "r²SCAN", "program": "dft", "energy_above_hull_meV_per_atom": 11, "magnetic_order": "none"}, "notes_on_the_results": {"notes": ["A vibration at Γ is imaginary, at 77i cm⁻¹, so the crystal would distort. That vibration's kinetic energy is 74% O and 26% Sr. The model can't be solved with that vibration. ε∞, which doesn't depend on the vibrations, is 3.89."]}, "run_times": {"this_property": ["r²SCAN DFPT Γ-point phonons, permittivity and Born charges with their ground state (24 atoms, 32 k-points, further k-points of its own for the field's response): 86 s on 16 vCPUs (AMD EPYC).", "r²SCAN single point with band energies, 3 runs (24 atoms, 32 k-points): from 12 s (bands at 56 k-points) to 21 s (bands at 106 k-points) on 16 vCPUs (AMD EPYC), summing to 45 s.", "r²SCAN single point with band energies, 3 runs (24 atoms, 32 k-points): from 13 s (bands at 1 k-point) to 19 s (bands at 14 k-points) on 4 vCPUs (AMD EPYC), summing to 50 s.", "Together these used 38 vCPU-minutes."]}}